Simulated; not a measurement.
{"formula": "SnGe3Te4", "space_group": "Pmn2_1", "property": "spin–orbit splittings at the band edges", "method": {"name": "r²SCAN with spin–orbit coupling", "program": "dft", "known_error": "In our tests on 11 semiconductors with no atom heavier than tellurium, r²SCAN's split-off energies were typically 5% under the measured ones (in Carrier and Wei, arXiv:cond-mat/0403409), while its gaps are usually too narrow, and its spin splittings have had only one test against measurement (Sakano et al., arXiv:1205.3005)."}, "notes": ["The bands, and so the gap, were made self-consistent with spin–orbit coupling, with no atom moved.", "Coordinates of k are in the reciprocal axes of the conventional cell.", "The remaining notes are on the crystal's structure and ground state.", "Without spin–orbit coupling, a narrow gap in r²SCAN+rVV10 of a compound of Sb, Te, Hg or Tl can be too wide as well as too narrow."], "structure": {"cell": {"a": 12.126, "b": 6.128, "c": 6.145}, "sites": [["Sn", "2a", 0, 0.2387, 0], ["Ge", "2a", 0, 0.7777, 0.4872], ["Ge", "4b", 0.2495, 0.2838, 0.4846], ["Te", "2a", 0, 0.2435, 0.5167], ["Te", "2a", 0, 0.7458, 0.033], ["Te", "4b", 0.2435, 0.7411, 0.5326]], "relaxed_in": "r²SCAN+rVV10", "starting_structure": "a calculated one from the Alexandria database"}, "values": {"r²SCAN_gap_without_the_coupling_eV": 0.57, "r²SCAN_gap_with_the_coupling_eV": 0.49, "valence_top_at": "near k = (0.06, 0.5, 0.47)", "conduction_bottom_at": "near k = (0.02, 0.5, 0.48)", "valence_spin_splitting_meV": 15, "conduction_spin_splitting_meV": 8}, "ground_state": {"method": "r²SCAN+rVV10", "program": "dft", "energy_above_hull_meV_per_atom": 41, "magnetic_order": "none"}, "notes_on_the_results": {"notes": ["Without the coupling, neither edge is a threefold level that lies clear of the other bands, so no split-off energy is given.", "Spins at the valence edge: the band's two branches lie 15 meV apart. The edge lies 0.045 Å⁻¹ from the zone-boundary point k = (0, 0.5, 0.5), where time reversal makes them meet, and 50 meV higher than the band there. That is more than the splitting, so the edge has been moved by something else, and no linear coefficient describes it.", "Spins at the conduction edge: the band's two branches lie 8.4 meV apart. The edge lies 0.024 Å⁻¹ from the zone-boundary point k = (0, 0.5, 0.5), where time reversal makes them meet, and 10 meV lower than the band there. That is more than the splitting, so the edge has been moved by something else, and no linear coefficient describes it."]}, "run_times": {"this_property": ["r²SCAN single point, 2 runs (16 atoms): 14 s (18 k-points) and 39 s (100 k-points) on 4 vCPUs (AMD EPYC).", "r²SCAN single point with band energies, 4 runs (16 atoms, 48 k-points): from 17 s (bands at 26 k-points) to 39 s (bands at 65 k-points) on 16 vCPUs, summing to 1.8 min.", "r²SCAN single point with band energies (16 atoms, 48 k-points, bands at 7 k-points): 32 s on 4 vCPUs (AMD EPYC).", "r²SCAN+SOC single point with band energies (16 atoms, 36 k-points, with a search for the band edges over many further k-points): 2.6 min on 16 vCPUs (AMD EPYC).", "Together these used 76 vCPU-minutes."]}}